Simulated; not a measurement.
{"formula": "Zr3P2", "space_group": "Pnma", "property": "optical response and colour of a metal", "method": {"name": "r²SCAN", "program": "dft", "known_error": "In our tests on 21 metals, its reflectance near 633 nm missed the measured one by 4 percentage points in the median, but by 19 to 28 in copper, TiN and AuAl₂, and in an earlier test by 38 in VN."}, "notes": ["The spectrum is that of independent particles, without local fields or spin–orbit coupling. The free electrons' damping isn't calculated, but taken as 0.1 eV. The transitions between bands are smeared by 0.1 eV, and their lifetimes, which would smooth peaks and dips, are left out.", "A reflectance is a flat surface's at normal incidence, and the colour is that of its mirror reflection in daylight. They and ε are means over polarisations. The film is free-standing and has that mean ε, and the sunlight is AM1.5G. The sphere is far smaller than the wavelength, and a value for a range is a mean over photon energy.", "The lowest plasmon is taken as the first energy at which ε₁ rises through zero with an ε₂ under 2, or under 5 if that zero is sharp. The strongest peak of energy loss can lie far higher. Over 8 eV ε₁ often grazes zero, so the plasmon can be many eV wide, and another zero could have counted. Its energy hasn't been tested against measurement."], "structure": {"cell": {"a": 10.288, "b": 3.675, "c": 9.929}, "sites": [["Zr", "4c", 0.0456, 0.25, 0.1271], ["Zr", "4c", 0.2177, 0.25, 0.7986], ["Zr", "4c", 0.3772, 0.25, 0.0651], ["P", "4c", 0.3074, 0.25, 0.5011], ["P", "4c", 0.4758, 0.25, 0.82]], "relaxed_in": "r²SCAN", "starting_structure": "a calculated one from the Open Quantum Materials Database"}, "values": {"unscreened_plasma_energy_of_free_electrons_eV": 2.25, "least_unscreened_plasma_energy_over_polarisations_eV": 1.88, "polarisation_of_plasmon_and_onset": "along c", "lowest_plasmon_eV": 18.56, "interband_onset_eV": null, "reflectance_percent": {"450 nm": 43, "550 nm": 47, "633 nm": 52, "650 nm": 52}, "permittivity_at_633_nm": {"ε1": 1.2, "ε2": 19}, "interband_ε2": {"0.5 eV": 53, "0.75 eV": 41, "1 eV": 31, "1.25 eV": 28, "1.5 eV": 25, "2 eV": 18, "3 eV": 13, "5 eV": 9.7}, "colour_CIELAB": {"L*": 74, "a*": 4, "b*": 5, "C*": 6}, "sunlight_absorbed_by_an_opaque_piece_percent": 47, "daylight_through_a_10_nm_film_percent": 30, "width_of_hyperbolic_range_eV": 0.0, "absorption_of_a_small_sphere_in_water_um2_per_um3": {"400 to 700 nm": 16, "700 to 1350 nm": 5.4}, "mean_interband_ε2_from_800_to_2500_nm": 34}, "ground_state": {"method": "r²SCAN", "program": "dft", "energy_above_hull_meV_per_atom": 0, "magnetic_order": "none"}, "notes_on_the_results": {"notes": ["The free electrons' plasma energy is 2.25 eV (2.2 along a, 1.9 along b and 2.6 along c). The plasmon is given for light polarised along c, where the crystal conducts best. That polarisation's ε₁ first rises through zero at 0.79 eV, but with an ε₂ of 37 that is too damped to count as a plasmon. The lowest zero that is sharp, or has little loss, is the plasmon at 18.56 eV.", "For light polarised along c, the ε₂ of the transitions between bands is already over 1 at 0.3 eV, the lowest energy that is looked at, so no onset is given. A clear window, in which it stays under 1 just above the plasmon, is looked for only where the plasmon lies under 5 eV.", "At 633 nm, depending on the polarisation, it reflects 52% along a, 49% along b and 53% along c, a contrast of 5 points by the unrounded values.", "The absorption of a small sphere of it in water has no strong, clear peak between 0.5 and 5 eV, but rises to 44 μm² per μm³ by 5 eV. The sphere's plasmon needs ε₁ near −3.5 and a small ε₂.", "From 6.28 eV to 6.71 eV, ε₁ is negative for one polarisation and positive for another, and that is the widest of several such stretches. But to count as hyperbolic it has to be larger in size than ε₂ in both, and no such range is 0.05 eV wide. Within that stretch it comes nearest at 6.56 eV, where ε is 0.09 + 8.6i along a, 0.22 + 8.0i along b and −1.9 + 9.4i along c."]}, "run_times": {"this_property": ["r²SCAN single point with independent-particle optics (20 atoms, 162 k-points, 265 bands, k·p interpolation between the k-points): 1.9 min on 16 vCPUs (Intel Xeon)."]}}